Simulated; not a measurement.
{"series": "Guests in IrSi, on the Ir site", "what_changes": "the guest", "about": "These values are gathered from the members' own records, and the series may have further members that aren't given here. A pair of members is compared in the methods that have both. The methods disagree on it if two put it in opposite orders, each by more than any stated margin, and it's otherwise too close to tell if one is within that margin. Signs are counted likewise. A percentage is null where the mean size is within the margin. Agreement between methods doesn't show that they're right.", "quantities": [{"quantity": "the solution energy from the guest's element, with the replaced atom going to its own pure element, in eV", "methods_and_checks": ["Calculated in the DFT code at 0 K, at r²SCAN's structures, which began from a learned potential's search. The other methods are single points. These solution energies haven't been checked against measurements."], "members": [{"member": "Li", "r²SCAN": 0.49, "PBEsol": 0.52, "RPBE": 0.42, "optB86b-vdW": 0.34}, {"member": "Be", "r²SCAN": 1.09, "PBEsol": 1.1, "RPBE": 0.93, "optB86b-vdW": 0.89}, {"member": "Na", "r²SCAN": 2.32, "PBEsol": 2.45, "RPBE": 2.38, "optB86b-vdW": 2.14}, {"member": "Mg", "r²SCAN": 0.7, "PBEsol": 0.81, "RPBE": 0.66, "optB86b-vdW": 0.54}, {"member": "Al", "r²SCAN": 0.43, "PBEsol": 0.55, "RPBE": 0.34, "optB86b-vdW": 0.27}, {"member": "K", "r²SCAN": 5.56, "PBEsol": 5.42, "RPBE": 5.47, "optB86b-vdW": 4.91}, {"member": "Ca", "r²SCAN": 1.93, "PBEsol": 1.91, "RPBE": 1.89, "optB86b-vdW": 1.48}, {"member": "Ti", "r²SCAN": -0.02, "PBEsol": -0.05, "RPBE": -0.03, "optB86b-vdW": -0.14}, {"member": "V", "r²SCAN": 0.62, "PBEsol": 0.74, "RPBE": 0.66, "optB86b-vdW": 0.67}, {"member": "Cr", "r²SCAN": 0.97, "PBEsol": 1.12, "RPBE": 0.96, "optB86b-vdW": 1.06}, {"member": "Mn", "r²SCAN": 0.4, "PBEsol": 0.68, "RPBE": 0.47, "optB86b-vdW": 0.57}, {"member": "Fe", "r²SCAN": 0.84, "PBEsol": 0.75, "RPBE": 0.7, "optB86b-vdW": 0.71}, {"member": "Co", "r²SCAN": 0.58, "PBEsol": 0.32, "RPBE": 0.42, "optB86b-vdW": 0.35}, {"member": "Ni", "r²SCAN": 0.18, "PBEsol": 0.03, "RPBE": 0.07, "optB86b-vdW": 0.01}, {"member": "Cu", "r²SCAN": 0.81, "PBEsol": 0.76, "RPBE": 0.7, "optB86b-vdW": 0.66}, {"member": "Zn", "r²SCAN": 0.97, "PBEsol": 1.02, "RPBE": 0.92, "optB86b-vdW": 0.84}, {"member": "Ga", "r²SCAN": 1.18, "PBEsol": 1.24, "RPBE": 1.1, "optB86b-vdW": 1.02}, {"member": "Ge", "r²SCAN": 2.19, "PBEsol": 2.11, "RPBE": 1.95, "optB86b-vdW": 1.84}, {"member": "Y", "r²SCAN": 1.11, "PBEsol": 1.17, "RPBE": 0.99, "optB86b-vdW": 0.76}, {"member": "Zr", "note": "Its own record lists a doubt.", "r²SCAN": 0.54, "PBEsol": 0.46, "RPBE": 0.41, "optB86b-vdW": 0.3}, {"member": "Nb", "r²SCAN": 0.85, "PBEsol": 0.84, "RPBE": 0.74, "optB86b-vdW": 0.72}, {"member": "Mo", "r²SCAN": 1.44, "PBEsol": 1.37, "RPBE": 1.32, "optB86b-vdW": 1.31}, {"member": "Ru", "r²SCAN": 0.39, "PBEsol": 0.29, "RPBE": 0.35, "optB86b-vdW": 0.37}, {"member": "Rh", "r²SCAN": -0.29, "PBEsol": -0.37, "RPBE": -0.3, "optB86b-vdW": -0.32}, {"member": "Pd", "r²SCAN": -0.02, "PBEsol": -0.17, "RPBE": -0.07, "optB86b-vdW": -0.14}, {"member": "Ag", "r²SCAN": 1.55, "PBEsol": 1.36, "RPBE": 1.44, "optB86b-vdW": 1.31}, {"member": "Cd", "r²SCAN": 1.81, "PBEsol": 1.78, "RPBE": 1.8, "optB86b-vdW": 1.62}, {"member": "In", "r²SCAN": 1.81, "PBEsol": 1.93, "RPBE": 1.88, "optB86b-vdW": 1.72}, {"member": "Sn", "r²SCAN": 2.21, "PBEsol": 2.32, "RPBE": 2.12, "optB86b-vdW": 2.04}, {"member": "Sb", "r²SCAN": 3.16, "PBEsol": 3.17, "RPBE": 2.92, "optB86b-vdW": 2.83}, {"member": "La", "r²SCAN": 2.84, "PBEsol": 3.08, "RPBE": 2.61, "optB86b-vdW": 2.52}, {"member": "Hf", "r²SCAN": 0.39, "PBEsol": 0.35, "RPBE": 0.33, "optB86b-vdW": 0.2}, {"member": "Ta", "r²SCAN": 0.83, "PBEsol": 0.83, "RPBE": 0.73, "optB86b-vdW": 0.7}, {"member": "W", "r²SCAN": 1.85, "PBEsol": 1.74, "RPBE": 1.66, "optB86b-vdW": 1.62}, {"member": "Re", "r²SCAN": 1.46, "PBEsol": 1.35, "RPBE": 1.4, "optB86b-vdW": 1.4}, {"member": "Os", "r²SCAN": 0.95, "PBEsol": 0.89, "RPBE": 0.93, "optB86b-vdW": 0.94}, {"member": "Pt", "r²SCAN": -0.28, "PBEsol": -0.3, "RPBE": -0.29, "optB86b-vdW": -0.31}, {"member": "Au", "r²SCAN": 1.13, "PBEsol": 0.99, "RPBE": 1.03, "optB86b-vdW": 0.94}, {"member": "Bi", "r²SCAN": 4.33, "PBEsol": 4.22, "RPBE": 3.96, "optB86b-vdW": 3.82}], "agreement": {"margin": 0.05, "all methods": {"on_each_member's_sign": {"agree": 36, "disagree": 0, "too_close_to_tell": 3}, "on_each_pair's_order": {"agree": 673, "disagree": 24, "too_close_to_tell": 44}}, "PBEsol against r²SCAN": {"on_each_member's_sign": {"agree": 36, "disagree": 0, "too_close_to_tell": 3}, "on_each_pair's_order": {"agree": 689, "disagree": 8, "too_close_to_tell": 44}, "mean_difference": -0.0133, "mean_absolute_difference_as_percent_of_the_mean_size": 7.4, "mean_absolute_difference_in_changes_between_members_as_percent_of_their_mean_size": 10.8}, "RPBE against r²SCAN": {"on_each_member's_sign": {"agree": 37, "disagree": 0, "too_close_to_tell": 2}, "on_each_pair's_order": {"agree": 697, "disagree": 1, "too_close_to_tell": 43}, "mean_difference": -0.0854, "mean_absolute_difference_as_percent_of_the_mean_size": 7.5, "mean_absolute_difference_in_changes_between_members_as_percent_of_their_mean_size": 8.1}, "optB86b-vdW against r²SCAN": {"on_each_member's_sign": {"agree": 36, "disagree": 0, "too_close_to_tell": 3}, "on_each_pair's_order": {"agree": 682, "disagree": 14, "too_close_to_tell": 45}, "mean_difference": -0.174, "mean_absolute_difference_as_percent_of_the_mean_size": 14.7, "mean_absolute_difference_in_changes_between_members_as_percent_of_their_mean_size": 13.4}}}, {"quantity": "the migration barrier of the guest and a vacancy as a pair, along the easiest direction, in eV", "methods_and_checks": ["Calculated in the DFT code at 0 K, at r²SCAN's structures, which began from a learned potential's search. The other methods are single points. In compounds, activation energies were on average 51% off the measured ones, and 9 of 10 were too high. That misses our mark for the values."], "members": [{"member": "Ti", "note": "A host atom's hop limits the path, and atoms can take wrong sites well under its top. Cycles with two host atoms on wrong sites weren't tried, so the barrier is an upper bound. Its own record lists a doubt.", "r²SCAN": 3.25, "PBEsol": 3.31, "RPBE": 2.95, "optB86b-vdW": 2.97}, {"member": "V", "note": "A host atom's hop limits the path, and atoms can take wrong sites well under its top. Cycles with two host atoms on wrong sites weren't tried, so the barrier is an upper bound. Its own record lists a doubt.", "r²SCAN": 3.2, "PBEsol": 3.16, "RPBE": 2.88, "optB86b-vdW": 2.89}, {"member": "Cr", "r²SCAN": 3.18, "PBEsol": 3.13, "RPBE": 2.82, "optB86b-vdW": 2.83}, {"member": "Mn", "r²SCAN": 2.55, "PBEsol": 2.81, "RPBE": 2.43, "optB86b-vdW": 2.59}, {"member": "Fe", "note": "A host atom's hop limits the path, and atoms can take wrong sites well under its top. Cycles with two host atoms on wrong sites weren't tried, so the barrier is an upper bound. Its own record lists a doubt.", "r²SCAN": 2.98, "PBEsol": 2.86, "RPBE": 2.58, "optB86b-vdW": 2.52}, {"member": "Co", "r²SCAN": 2.91, "PBEsol": 2.88, "RPBE": 2.53, "optB86b-vdW": 2.57}, {"member": "Ni", "note": "A host atom's hop limits the path, and atoms can take wrong sites well under its top. Cycles with two host atoms on wrong sites weren't tried, so the barrier is an upper bound. Its own record lists a doubt.", "r²SCAN": 3.03, "PBEsol": 3.06, "RPBE": 2.73, "optB86b-vdW": 2.72}, {"member": "Cu", "note": "A host atom's hop limits the path, and atoms can take wrong sites well under its top. Cycles with two host atoms on wrong sites weren't tried, so the barrier is an upper bound. Its own record lists a doubt.", "r²SCAN": 3.16, "PBEsol": 3.16, "RPBE": 2.81, "optB86b-vdW": 2.85}, {"member": "Y", "note": "A host atom's hop limits the path, and atoms can take wrong sites well under its top. Cycles with two host atoms on wrong sites weren't tried, so the barrier is an upper bound. Its own record lists a doubt.", "r²SCAN": 2.42, "PBEsol": 2.49, "RPBE": 2.22, "optB86b-vdW": 2.38}, {"member": "Zr", "note": "Its own record lists a doubt.", "r²SCAN": 2.31, "PBEsol": 2.63, "RPBE": 2.29, "optB86b-vdW": 2.46}, {"member": "Nb", "note": "A host atom's hop limits the path, and atoms can take wrong sites well under its top. Cycles with two host atoms on wrong sites weren't tried, so the barrier is an upper bound. Its own record lists a doubt.", "r²SCAN": 3.1, "PBEsol": 3.02, "RPBE": 2.81, "optB86b-vdW": 2.86}, {"member": "Mo", "note": "A host atom's hop limits the path, and atoms can take wrong sites well under its top. Cycles with two host atoms on wrong sites weren't tried, so the barrier is an upper bound. Its own record lists a doubt.", "r²SCAN": 2.81, "PBEsol": 2.98, "RPBE": 2.57, "optB86b-vdW": 2.7}, {"member": "Ru", "note": "A host atom's hop limits the path, and atoms can take wrong sites well under its top. Cycles with two host atoms on wrong sites weren't tried, so the barrier is an upper bound. Its own record lists a doubt.", "r²SCAN": 2.9, "PBEsol": 2.96, "RPBE": 2.6, "optB86b-vdW": 2.59}, {"member": "Rh", "note": "A host atom's hop limits the path, and atoms can take wrong sites well under its top. Cycles with two host atoms on wrong sites weren't tried, so the barrier is an upper bound. Its own record lists a doubt.", "r²SCAN": 2.89, "PBEsol": 2.92, "RPBE": 2.56, "optB86b-vdW": 2.65}, {"member": "Pd", "note": "A host atom's hop limits the path, and atoms can take wrong sites well under its top. Cycles with two host atoms on wrong sites weren't tried, so the barrier is an upper bound. Its own record lists a doubt.", "r²SCAN": 3.13, "PBEsol": 3.08, "RPBE": 2.77, "optB86b-vdW": 2.9}, {"member": "Ag", "note": "A host atom's hop limits the path, and atoms can take wrong sites well under its top. Cycles with two host atoms on wrong sites weren't tried, so the barrier is an upper bound. Its own record lists a doubt.", "r²SCAN": 3.29, "PBEsol": 3.16, "RPBE": 2.91, "optB86b-vdW": 2.94}, {"member": "Hf", "r²SCAN": 2.81, "PBEsol": 3.05, "RPBE": 2.54, "optB86b-vdW": 2.74}, {"member": "Ta", "note": "A host atom's hop limits the path, and atoms can take wrong sites well under its top. Cycles with two host atoms on wrong sites weren't tried, so the barrier is an upper bound. Its own record lists a doubt.", "r²SCAN": 3.31, "PBEsol": 3.34, "RPBE": 2.97, "optB86b-vdW": 3.09}, {"member": "W", "note": "Its own record lists a doubt.", "r²SCAN": 3.05, "PBEsol": 3.36, "RPBE": 2.99, "optB86b-vdW": 3.12}, {"member": "Re", "r²SCAN": 3.02, "PBEsol": 3.12, "RPBE": 2.7, "optB86b-vdW": 2.75}, {"member": "Os", "note": "A host atom's hop limits the path, and atoms can take wrong sites well under its top. Cycles with two host atoms on wrong sites weren't tried, so the barrier is an upper bound. Its own record lists a doubt.", "r²SCAN": 3.09, "PBEsol": 3.13, "RPBE": 2.76, "optB86b-vdW": 2.82}, {"member": "Ir (the host's own)", "note": "A host atom's hop limits the path, and atoms can take wrong sites well under its top. Cycles with two host atoms on wrong sites weren't tried, so the barrier is an upper bound. Its own record lists a doubt.", "r²SCAN": 2.95, "PBEsol": 3.01, "RPBE": 2.65, "optB86b-vdW": 2.65}, {"member": "Pt", "note": "A host atom's hop limits the path, and atoms can take wrong sites well under its top. Cycles with two host atoms on wrong sites weren't tried, so the barrier is an upper bound. Its own record lists a doubt.", "r²SCAN": 3.08, "PBEsol": 3.15, "RPBE": 2.76, "optB86b-vdW": 2.78}, {"member": "Au", "note": "A host atom's hop limits the path, and atoms can take wrong sites well under its top. Cycles with two host atoms on wrong sites weren't tried, so the barrier is an upper bound. Its own record lists a doubt.", "r²SCAN": 3.2, "PBEsol": 3.22, "RPBE": 2.83, "optB86b-vdW": 2.86}], "agreement": {"margin": 0.05, "all methods": {"on_each_member's_sign": {"agree": 24, "disagree": 0}, "on_each_pair's_order": {"agree": 173, "disagree": 24, "too_close_to_tell": 79}}, "PBEsol against r²SCAN": {"on_each_member's_sign": {"agree": 24, "disagree": 0}, "on_each_pair's_order": {"agree": 190, "disagree": 18, "too_close_to_tell": 68}, "mean_difference": 0.0571, "mean_absolute_difference_as_percent_of_the_mean_size": 3.3, "mean_absolute_difference_in_changes_between_members_as_percent_of_their_mean_size": 49.3}, "RPBE against r²SCAN": {"on_each_member's_sign": {"agree": 24, "disagree": 0}, "on_each_pair's_order": {"agree": 213, "disagree": 7, "too_close_to_tell": 56}, "mean_difference": -0.29, "mean_absolute_difference_as_percent_of_the_mean_size": 9.7, "mean_absolute_difference_in_changes_between_members_as_percent_of_their_mean_size": 35.8}, "optB86b-vdW against r²SCAN": {"on_each_member's_sign": {"agree": 24, "disagree": 0}, "on_each_pair's_order": {"agree": 198, "disagree": 19, "too_close_to_tell": 59}, "mean_difference": -0.225, "mean_absolute_difference_as_percent_of_the_mean_size": 8.3, "mean_absolute_difference_in_changes_between_members_as_percent_of_their_mean_size": 57.6}}}, {"quantity": "the activation energy at a fixed concentration of vacancies, in eV", "methods_and_checks": ["Calculated in the DFT code at 0 K, at r²SCAN's structures, which began from a learned potential's search. The other methods are single points. In compounds, activation energies were on average 51% off the measured ones, and 9 of 10 were too high. That misses our mark for the values."], "members": [{"member": "Ti", "note": "A host atom's hop limits the path, and atoms can take wrong sites well under its top. Cycles with two host atoms on wrong sites weren't tried, so the barrier is an upper bound. Its own record lists a doubt.", "r²SCAN": 3.03, "PBEsol": 3.06, "RPBE": 2.74, "optB86b-vdW": 2.74}, {"member": "V", "note": "A host atom's hop limits the path, and atoms can take wrong sites well under its top. Cycles with two host atoms on wrong sites weren't tried, so the barrier is an upper bound. Its own record lists a doubt.", "r²SCAN": 3.06, "PBEsol": 3.01, "RPBE": 2.75, "optB86b-vdW": 2.76}, {"member": "Cr", "r²SCAN": 3.0, "PBEsol": 3.03, "RPBE": 2.71, "optB86b-vdW": 2.72}, {"member": "Mn", "r²SCAN": 2.5, "PBEsol": 2.79, "RPBE": 2.42, "optB86b-vdW": 2.57}, {"member": "Fe", "note": "A host atom's hop limits the path, and atoms can take wrong sites well under its top. Cycles with two host atoms on wrong sites weren't tried, so the barrier is an upper bound. Its own record lists a doubt.", "r²SCAN": 2.95, "PBEsol": 2.85, "RPBE": 2.57, "optB86b-vdW": 2.52}, {"member": "Co", "r²SCAN": 2.88, "PBEsol": 2.84, "RPBE": 2.5, "optB86b-vdW": 2.54}, {"member": "Ni", "note": "A host atom's hop limits the path, and atoms can take wrong sites well under its top. Cycles with two host atoms on wrong sites weren't tried, so the barrier is an upper bound. Its own record lists a doubt.", "r²SCAN": 3.01, "PBEsol": 3.03, "RPBE": 2.72, "optB86b-vdW": 2.7}, {"member": "Cu", "note": "A host atom's hop limits the path, and atoms can take wrong sites well under its top. Cycles with two host atoms on wrong sites weren't tried, so the barrier is an upper bound. Its own record lists a doubt.", "r²SCAN": 3.11, "PBEsol": 3.1, "RPBE": 2.78, "optB86b-vdW": 2.82}, {"member": "Y", "note": "A host atom's hop limits the path, and atoms can take wrong sites well under its top. Cycles with two host atoms on wrong sites weren't tried, so the barrier is an upper bound. Its own record lists a doubt.", "r²SCAN": 1.66, "PBEsol": 1.78, "RPBE": 1.56, "optB86b-vdW": 1.7}, {"member": "Zr", "note": "Its own record lists a doubt.", "r²SCAN": 1.94, "PBEsol": 2.25, "RPBE": 1.95, "optB86b-vdW": 2.09}, {"member": "Nb", "note": "A host atom's hop limits the path, and atoms can take wrong sites well under its top. Cycles with two host atoms on wrong sites weren't tried, so the barrier is an upper bound. Its own record lists a doubt.", "r²SCAN": 2.93, "PBEsol": 2.81, "RPBE": 2.65, "optB86b-vdW": 2.69}, {"member": "Mo", "note": "A host atom's hop limits the path, and atoms can take wrong sites well under its top. Cycles with two host atoms on wrong sites weren't tried, so the barrier is an upper bound. Its own record lists a doubt.", "r²SCAN": 2.69, "PBEsol": 2.83, "RPBE": 2.46, "optB86b-vdW": 2.59}, {"member": "Ru", "note": "A host atom's hop limits the path, and atoms can take wrong sites well under its top. Cycles with two host atoms on wrong sites weren't tried, so the barrier is an upper bound. Its own record lists a doubt.", "r²SCAN": 2.87, "PBEsol": 2.92, "RPBE": 2.56, "optB86b-vdW": 2.55}, {"member": "Rh", "note": "A host atom's hop limits the path, and atoms can take wrong sites well under its top. Cycles with two host atoms on wrong sites weren't tried, so the barrier is an upper bound. Its own record lists a doubt.", "r²SCAN": 2.88, "PBEsol": 2.91, "RPBE": 2.55, "optB86b-vdW": 2.65}, {"member": "Pd", "note": "A host atom's hop limits the path, and atoms can take wrong sites well under its top. Cycles with two host atoms on wrong sites weren't tried, so the barrier is an upper bound. Its own record lists a doubt.", "r²SCAN": 3.1, "PBEsol": 3.05, "RPBE": 2.75, "optB86b-vdW": 2.88}, {"member": "Ag", "note": "A host atom's hop limits the path, and atoms can take wrong sites well under its top. Cycles with two host atoms on wrong sites weren't tried, so the barrier is an upper bound. Its own record lists a doubt.", "r²SCAN": 3.23, "PBEsol": 3.1, "RPBE": 2.87, "optB86b-vdW": 2.89}, {"member": "Hf", "r²SCAN": 2.44, "PBEsol": 2.67, "RPBE": 2.21, "optB86b-vdW": 2.38}, {"member": "Ta", "note": "A host atom's hop limits the path, and atoms can take wrong sites well under its top. Cycles with two host atoms on wrong sites weren't tried, so the barrier is an upper bound. Its own record lists a doubt.", "r²SCAN": 3.13, "PBEsol": 3.13, "RPBE": 2.82, "optB86b-vdW": 2.92}, {"member": "W", "note": "Its own record lists a doubt.", "r²SCAN": 2.95, "PBEsol": 3.23, "RPBE": 2.9, "optB86b-vdW": 3.02}, {"member": "Re", "r²SCAN": 2.94, "PBEsol": 3.01, "RPBE": 2.62, "optB86b-vdW": 2.65}, {"member": "Os", "note": "A host atom's hop limits the path, and atoms can take wrong sites well under its top. Cycles with two host atoms on wrong sites weren't tried, so the barrier is an upper bound. Its own record lists a doubt.", "r²SCAN": 3.01, "PBEsol": 3.06, "RPBE": 2.69, "optB86b-vdW": 2.75}, {"member": "Pt", "note": "A host atom's hop limits the path, and atoms can take wrong sites well under its top. Cycles with two host atoms on wrong sites weren't tried, so the barrier is an upper bound. Its own record lists a doubt.", "r²SCAN": 3.05, "PBEsol": 3.12, "RPBE": 2.74, "optB86b-vdW": 2.76}, {"member": "Au", "note": "A host atom's hop limits the path, and atoms can take wrong sites well under its top. Cycles with two host atoms on wrong sites weren't tried, so the barrier is an upper bound. Its own record lists a doubt.", "r²SCAN": 3.14, "PBEsol": 3.16, "RPBE": 2.8, "optB86b-vdW": 2.82}], "agreement": {"margin": 0.05, "all methods": {"on_each_member's_sign": {"agree": 23, "disagree": 0}, "on_each_pair's_order": {"agree": 164, "disagree": 18, "too_close_to_tell": 71}}, "PBEsol against r²SCAN": {"on_each_member's_sign": {"agree": 23, "disagree": 0}, "on_each_pair's_order": {"agree": 174, "disagree": 14, "too_close_to_tell": 65}, "mean_difference": 0.0539, "mean_absolute_difference_as_percent_of_the_mean_size": 3.4, "mean_absolute_difference_in_changes_between_members_as_percent_of_their_mean_size": 38.3}, "RPBE against r²SCAN": {"on_each_member's_sign": {"agree": 23, "disagree": 0}, "on_each_pair's_order": {"agree": 194, "disagree": 9, "too_close_to_tell": 50}, "mean_difference": -0.269, "mean_absolute_difference_as_percent_of_the_mean_size": 9.5, "mean_absolute_difference_in_changes_between_members_as_percent_of_their_mean_size": 30.2}, "optB86b-vdW against r²SCAN": {"on_each_member's_sign": {"agree": 23, "disagree": 0}, "on_each_pair's_order": {"agree": 188, "disagree": 12, "too_close_to_tell": 53}, "mean_difference": -0.208, "mean_absolute_difference_as_percent_of_the_mean_size": 8.3, "mean_absolute_difference_in_changes_between_members_as_percent_of_their_mean_size": 45.8}}}, {"quantity": "the binding energy of the lowest pair of the guest and a vacancy, positive where they attract, in eV", "methods_and_checks": ["Calculated in the DFT code at 0 K, at r²SCAN's structures, which began from a learned potential's search. The other methods are single points. In compounds, activation energies were on average 51% off the measured ones, and 9 of 10 were too high. That misses our mark for the values."], "members": [{"member": "Ti", "note": "A host atom's hop limits the path, and atoms can take wrong sites well under its top. Cycles with two host atoms on wrong sites weren't tried, so the barrier is an upper bound. Its own record lists a doubt.", "r²SCAN": 0.22, "PBEsol": 0.24, "RPBE": 0.21, "optB86b-vdW": 0.23}, {"member": "V", "note": "A host atom's hop limits the path, and atoms can take wrong sites well under its top. Cycles with two host atoms on wrong sites weren't tried, so the barrier is an upper bound. Its own record lists a doubt.", "r²SCAN": 0.15, "PBEsol": 0.15, "RPBE": 0.13, "optB86b-vdW": 0.13}, {"member": "Cr", "r²SCAN": 0.18, "PBEsol": 0.11, "RPBE": 0.12, "optB86b-vdW": 0.11}, {"member": "Mn", "r²SCAN": 0.05, "PBEsol": 0.03, "RPBE": 0.01, "optB86b-vdW": 0.01}, {"member": "Fe", "note": "A host atom's hop limits the path, and atoms can take wrong sites well under its top. Cycles with two host atoms on wrong sites weren't tried, so the barrier is an upper bound. Its own record lists a doubt.", "r²SCAN": 0.03, "PBEsol": 0.01, "RPBE": 0.0, "optB86b-vdW": 0.0}, {"member": "Co", "r²SCAN": 0.03, "PBEsol": 0.04, "RPBE": 0.02, "optB86b-vdW": 0.04}, {"member": "Ni", "note": "A host atom's hop limits the path, and atoms can take wrong sites well under its top. Cycles with two host atoms on wrong sites weren't tried, so the barrier is an upper bound. Its own record lists a doubt.", "r²SCAN": 0.03, "PBEsol": 0.03, "RPBE": 0.01, "optB86b-vdW": 0.01}, {"member": "Cu", "note": "A host atom's hop limits the path, and atoms can take wrong sites well under its top. Cycles with two host atoms on wrong sites weren't tried, so the barrier is an upper bound. Its own record lists a doubt.", "r²SCAN": 0.06, "PBEsol": 0.06, "RPBE": 0.03, "optB86b-vdW": 0.03}, {"member": "Y", "note": "A host atom's hop limits the path, and atoms can take wrong sites well under its top. Cycles with two host atoms on wrong sites weren't tried, so the barrier is an upper bound. Its own record lists a doubt.", "r²SCAN": 0.76, "PBEsol": 0.7, "RPBE": 0.66, "optB86b-vdW": 0.68}, {"member": "Zr", "note": "Its own record lists a doubt.", "r²SCAN": 0.38, "PBEsol": 0.38, "RPBE": 0.34, "optB86b-vdW": 0.37}, {"member": "Nb", "note": "A host atom's hop limits the path, and atoms can take wrong sites well under its top. Cycles with two host atoms on wrong sites weren't tried, so the barrier is an upper bound. Its own record lists a doubt.", "r²SCAN": 0.18, "PBEsol": 0.21, "RPBE": 0.16, "optB86b-vdW": 0.17}, {"member": "Mo", "note": "A host atom's hop limits the path, and atoms can take wrong sites well under its top. Cycles with two host atoms on wrong sites weren't tried, so the barrier is an upper bound. Its own record lists a doubt.", "r²SCAN": 0.12, "PBEsol": 0.16, "RPBE": 0.11, "optB86b-vdW": 0.11}, {"member": "Ru", "note": "A host atom's hop limits the path, and atoms can take wrong sites well under its top. Cycles with two host atoms on wrong sites weren't tried, so the barrier is an upper bound. Its own record lists a doubt.", "r²SCAN": 0.03, "PBEsol": 0.04, "RPBE": 0.04, "optB86b-vdW": 0.04}, {"member": "Rh", "note": "A host atom's hop limits the path, and atoms can take wrong sites well under its top. Cycles with two host atoms on wrong sites weren't tried, so the barrier is an upper bound. Its own record lists a doubt.", "r²SCAN": 0.01, "PBEsol": 0.01, "RPBE": 0.01, "optB86b-vdW": 0.0}, {"member": "Pd", "note": "A host atom's hop limits the path, and atoms can take wrong sites well under its top. Cycles with two host atoms on wrong sites weren't tried, so the barrier is an upper bound. Its own record lists a doubt.", "r²SCAN": 0.03, "PBEsol": 0.03, "RPBE": 0.02, "optB86b-vdW": 0.02}, {"member": "Ag", "note": "A host atom's hop limits the path, and atoms can take wrong sites well under its top. Cycles with two host atoms on wrong sites weren't tried, so the barrier is an upper bound. Its own record lists a doubt.", "r²SCAN": 0.06, "PBEsol": 0.06, "RPBE": 0.04, "optB86b-vdW": 0.05}, {"member": "Hf", "r²SCAN": 0.37, "PBEsol": 0.38, "RPBE": 0.33, "optB86b-vdW": 0.36}, {"member": "Ta", "note": "A host atom's hop limits the path, and atoms can take wrong sites well under its top. Cycles with two host atoms on wrong sites weren't tried, so the barrier is an upper bound. Its own record lists a doubt.", "r²SCAN": 0.17, "PBEsol": 0.21, "RPBE": 0.15, "optB86b-vdW": 0.17}, {"member": "W", "note": "Its own record lists a doubt.", "r²SCAN": 0.1, "PBEsol": 0.14, "RPBE": 0.09, "optB86b-vdW": 0.1}, {"member": "Re", "r²SCAN": 0.08, "PBEsol": 0.1, "RPBE": 0.08, "optB86b-vdW": 0.09}, {"member": "Os", "note": "A host atom's hop limits the path, and atoms can take wrong sites well under its top. Cycles with two host atoms on wrong sites weren't tried, so the barrier is an upper bound. Its own record lists a doubt.", "r²SCAN": 0.08, "PBEsol": 0.07, "RPBE": 0.07, "optB86b-vdW": 0.07}, {"member": "Pt", "note": "A host atom's hop limits the path, and atoms can take wrong sites well under its top. Cycles with two host atoms on wrong sites weren't tried, so the barrier is an upper bound. Its own record lists a doubt.", "r²SCAN": 0.03, "PBEsol": 0.02, "RPBE": 0.01, "optB86b-vdW": 0.02}, {"member": "Au", "note": "A host atom's hop limits the path, and atoms can take wrong sites well under its top. Cycles with two host atoms on wrong sites weren't tried, so the barrier is an upper bound. Its own record lists a doubt.", "r²SCAN": 0.06, "PBEsol": 0.05, "RPBE": 0.04, "optB86b-vdW": 0.04}], "agreement": {"margin": 0.05, "all methods": {"on_each_member's_sign": {"agree": 12, "disagree": 0, "too_close_to_tell": 11}, "on_each_pair's_order": {"agree": 146, "disagree": 0, "too_close_to_tell": 107}}, "PBEsol against r²SCAN": {"on_each_member's_sign": {"agree": 14, "disagree": 0, "too_close_to_tell": 9}, "on_each_pair's_order": {"agree": 147, "disagree": 0, "too_close_to_tell": 106}, "mean_difference": 0.00087, "mean_absolute_difference_as_percent_of_the_mean_size": 13.1, "mean_absolute_difference_in_changes_between_members_as_percent_of_their_mean_size": 18.9}, "RPBE against r²SCAN": {"on_each_member's_sign": {"agree": 12, "disagree": 0, "too_close_to_tell": 11}, "on_each_pair's_order": {"agree": 148, "disagree": 0, "too_close_to_tell": 105}, "mean_difference": -0.023, "mean_absolute_difference_as_percent_of_the_mean_size": 17.1, "mean_absolute_difference_in_changes_between_members_as_percent_of_their_mean_size": 14.8}, "optB86b-vdW against r²SCAN": {"on_each_member's_sign": {"agree": 12, "disagree": 0, "too_close_to_tell": 11}, "on_each_pair's_order": {"agree": 150, "disagree": 0, "too_close_to_tell": 103}, "mean_difference": -0.0157, "mean_absolute_difference_as_percent_of_the_mean_size": 13.7, "mean_absolute_difference_in_changes_between_members_as_percent_of_their_mean_size": 15.2}}}]}